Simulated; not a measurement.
{"formula": "Cs3InCr2Cl9", "space_group": "P-3m1", "property": "relaxed structure and formation energy", "method": {"name": "r²SCAN+U+rVV10 (U = 1 eV on Cr)", "program": "dft", "known_error": "On oxides and halides with a U in our tests, it missed measured formation enthalpies by 0.03 eV per atom and volumes by 2% on average. Its competing phases and elements may have used any of our builds. Put on one zero, their energies agreed within 0.13 meV per atom in nine of ten, but about one magnetic run in fifty ended in another state."}, "notes": ["A learned potential took the relaxation's first steps, and DFT finished it. No distortion of lower symmetry was looked for, except any that an order of spins or orbitals brings, so the crystal may be unstable against one.", "The hull is built from a list of measured and predicted phases of these elements, in the same method. Most of those were relaxed by a learned potential and then loosely by DFT, which in a few left the potential's cell as it was.", "The energies of the metals with a U, and of O₂, F₂ and Cl₂, each have a shift that is fitted to measured formation enthalpies.", "The states at the Fermi level are averaged over about 0.1 eV.", "A label such as Cs1 counts that element's sites, in the structure's order.", "The formation energy is relative to bcc Cs, fcc In, Cr's fitted energy and Cl₂'s fitted energy.", "Our list of phases has no other structure of this formula, so none was compared.", "r²SCAN+U+rVV10 can choose the wrong magnetic order, or give one to a crystal that really has none."], "caution": "Some of these results are doubtful; see the notes after them.", "values": {"formation_energy_eV_per_atom": -1.748, "energy_above_hull_meV_per_atom": 34, "band_gap_eV": 0.0, "states_at_fermi_level_per_eV_per_atom": 0.1, "unenhanced_sommerfeld_coefficient_mJ_per_K2_per_mol_of_atoms": 0.22, "density_g_per_cm3": 3.85, "volume_Å3_per_atom": 26.9, "magnetic_order": "antiferromagnetic", "kind_of_order_is_decided_in_this_method": true, "net_moment_μB_per_formula_unit": 0.0, "dimensions_of_bonding": 3, "is_polar": false, "nearest_neighbours_Å": {"Cr–Cl": 2.48, "In–Cl": 2.69, "Cs–Cl": 3.6}, "neighbours": {"Cs1": "12 Cl (6 at 3.60 and 6 at 3.62 Å) [CsCl₁₂ cuboctahedron]", "Cs2": "12 Cl (9 at 3.62 and 3 at 3.66 Å) [CsCl₁₂ cuboctahedron]", "In": "6 Cl at 2.69 Å [InCl₆ octahedron]", "Cr": "6 Cl (3 at 2.48 and 3 at 2.51 Å) [CrCl₆ octahedron]", "Cl1": "2 Cr at 2.51 Å (180° apart) and 4 Cs at 3.62 Å", "Cl2": "1 Cr at 2.48 Å, 1 In at 2.69 Å (Cr–Cl–In 179°) and 4 Cs (1 at 3.60, 2 at 3.62 and 1 at 3.66 Å)"}, "lowest_mixture_of_other_formulas": [{"formula": "CsCrCl3", "space_group": "C2/c", "share_of_atoms": 0.667, "formation_energy_eV_per_atom": -1.8, "structure_is_from": "the Materials Project"}, {"formula": "Cs3In2Cl9", "space_group": "R-3c", "share_of_atoms": 0.311, "formation_energy_eV_per_atom": -1.87, "structure_is_from": "the Materials Project"}, {"formula": "In", "share_of_atoms": 0.022}], "energy_above_that_mixture_meV_per_atom": 34}, "structure": {"cell": {"a": 7.241, "c": 8.886}, "sites": [["Cs", "1a", 0, 0, 0], ["Cs", "2d", "1/3", "2/3", 0.3325], ["In", "1b", 0, 0, 0.5], ["Cr", "2d", "1/3", "2/3", 0.8433], ["Cl", "3e", 0.5, 0, 0], ["Cl", "6i", 0.1739, 0.8261, 0.6773]], "relaxed_in": "r²SCAN+U+rVV10 (U = 1 eV on Cr)", "before_relaxation": {"source": "a calculated one from the Alexandria database", "space_group": "P-3m1", "cell": {"a": 7.398, "c": 9.245}, "sites": [["Cs", "1a", 0, 0, 0], ["Cs", "2d", "1/3", "2/3", 0.3333], ["In", "1b", 0, 0, 0.5], ["Cr", "2d", "1/3", "2/3", 0.847], ["Cl", "3e", 0.5, 0, 0], ["Cl", "6i", 0.181, 0.819, 0.6968]]}}, "notes_on_the_results": {"notes": ["Through its 6 Cl, In shares corners with 6 Cr. Through its 6 Cl, Cr shares corners with 3 In and 3 Cr (Cr–Cl–Cr 180°). That count leaves out Cs.", "Occupations of the d shells' natural orbitals, out of 1 for each spin, with U = 1 eV on Cr: Cr, majority 0.99 × 3, 0.65 × 2 and minority 0.12 × 2, 0.04 × 3.", "The electrons with a U may settle in several states, and this is the lowest that a search found in this cell.", "It has no gap, as the valence and conduction bands overlap, by at least 0.33 eV.", "The crystal comes out as a metal with its U, which suits insulators: a U favours moments, and an order of charges or orbitals that would open a gap can be missed."]}, "run_times": {"relaxation_and_ground_state": ["The learned potential PET-OMat, first guess at the structure, which DFT may not use (15 atoms): 15 s on 4 vCPUs (AMD EPYC).", "r²SCAN+U+rVV10 single point, 6 runs (15 atoms, 18 k-points, spin-polarised): 25 to 52 s each on 4 vCPUs (Intel Xeon), summing to 4.2 min.", "r²SCAN+U+rVV10 single point, 27 runs (spin-polarised): from 8 s (30 atoms, 9 k-points, light settings) to 51 s (30 atoms, 24 k-points, light settings) on 16 vCPUs (Intel Xeon), summing to 8.8 min.", "r²SCAN+U+rVV10 search for the lowest filling of the orbitals, 3 runs (spin-polarised, light settings): from 1.7 min (30 atoms, 4 k-points) to 6.1 min (15 atoms, 9 k-points) on 4 vCPUs (Intel Xeon), summing to 11 min.", "r²SCAN+U+rVV10 relaxation, 7 runs (spin-polarised): from 32 s (15 atoms, 84 k-points, 6 steps) to 2.5 min (15 atoms, 100 k-points, 7 steps) on 16 vCPUs, summing to 9.2 min.", "r²SCAN+U+rVV10 single point with band energies, 2 runs (30 atoms, 120 k-points, spin-polarised): 2.8 min (bands at 35 k-points) and 3.9 min (bands at 104 k-points) on 16 vCPUs (Intel Xeon).", "Together these used 7.6 vCPU-hours."]}}